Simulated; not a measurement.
{"series": "Interstitial F at the dislocations of BAs", "what_changes": "the dislocation", "about": "These values are gathered from the members' own records, and the series may have further members that aren't given here. A pair of members is compared in the methods that have both. The methods disagree on it if two put it in opposite orders, each by more than any stated margin, and it's otherwise too close to tell if one is within that margin. Signs are counted likewise. A percentage is null where the mean size is within the margin. Agreement between methods doesn't show that they're right.", "quantities": [{"quantity": "the binding energy at the best place found, with the Fermi level at mid-gap unless a note says otherwise, in eV (positive for attraction)", "methods_and_checks": ["Plane-wave PAW DFT, on periodic arrays of dislocations 1 to 4 nm apart. r²SCAN relaxed the structures, and the other methods are single points. This kind of calculation missed its small check against measurements. In Si, r²SCAN binds neutral O 44% and neutral B 90% more strongly than measured, and neutral Au 53% more weakly, though measurements average over sites. A weaker check of sites, mostly against images of nitride alloys, passed with 9 of 10: in eight cases in GaN, AlN and diamond (four from one experiment) r²SCAN puts the solute on the observed side of the core, as its size alone would, and in GaN it picks the dislocation that gathers more Al, but not the one that gathers more Mg. Binding energies in other hosts, and the charge levels, are unchecked."], "members": [{"member": "90° Shockley partial (As core; double period)", "note": "Its charge is 0 at the core and +1 in the perfect crystal. Its Fermi level is 15% of the way up the gap. Its record lists doubts.", "r²SCAN": 2.0, "HSE06": 1.77, "dielectric-dependent r²SCAN hybrid": 1.86}, {"member": "90° Shockley partial (B core; double period)", "note": "Its charge is +1 at the core and 0 in the perfect crystal. In r²SCAN the clean cell would itself take up charge at that Fermi level, so the neutral line isn't the true reference there. Its record lists other doubts.", "r²SCAN": 2.45, "HSE06": 2.57, "dielectric-dependent r²SCAN hybrid": 2.56}, {"member": "30° Shockley partial (As core)", "note": "Its charge is −1 at the core and 0 in the perfect crystal. In r²SCAN the clean cell would itself take up charge at that Fermi level, so the neutral line isn't the true reference there. Its record lists other doubts.", "r²SCAN": 3.28, "HSE06": 3.16, "dielectric-dependent r²SCAN hybrid": 3.27}, {"member": "30° Shockley partial (B core)", "note": "In r²SCAN the clean cell would itself take up charge at that Fermi level, so the neutral line isn't the true reference there. Its record lists other doubts.", "r²SCAN": 2.64, "HSE06": 2.51, "dielectric-dependent r²SCAN hybrid": 2.69}], "agreement": {"margin": 0.03, "all methods": {"on_each_member's_sign": {"agree": 4, "disagree": 0}, "on_each_pair's_order": {"agree": 5, "disagree": 1}}, "HSE06 against r²SCAN": {"on_each_member's_sign": {"agree": 4, "disagree": 0}, "on_each_pair's_order": {"agree": 5, "disagree": 1}, "mean_difference": -0.09, "mean_absolute_difference_as_percent_of_the_mean_size": 5.8, "mean_absolute_difference_in_changes_between_members_as_percent_of_their_mean_size": 26.3}, "dielectric-dependent r²SCAN hybrid against r²SCAN": {"on_each_member's_sign": {"agree": 4, "disagree": 0}, "on_each_pair's_order": {"agree": 6, "disagree": 0}, "mean_difference": 0.0025, "mean_absolute_difference_as_percent_of_the_mean_size": 3.0, "mean_absolute_difference_in_changes_between_members_as_percent_of_their_mean_size": 20.1}}}]}